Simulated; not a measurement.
{"formula": "CoNiZnAl", "space_group": "F-43m", "property": "relaxed structure and formation energy", "method": {"name": "r²SCAN", "program": "dft", "known_error": "On magnetic metals in our tests, it missed measured formation enthalpies by 0.08 eV per atom and volumes by 2% on average. Its competing phases and elements may have used any of our builds. Put on one zero, their energies agreed within 0.13 meV per atom in nine of ten, but about one magnetic run in fifty ended in another state."}, "notes": ["A learned potential took the relaxation's first steps, and DFT finished it. No distortion of lower symmetry was looked for, except any that an order of spins or orbitals brings, so the crystal may be unstable against one.", "The hull is built from a list of measured and predicted phases of these elements, in the same method. Most of those were relaxed by a learned potential and then loosely by DFT, which in a few left the potential's cell as it was.", "In our tests the cohesive energies of 22 transition metals missed by 0.4 eV per atom on average, and a compound carries its elements' errors in proportion.", "The states at the Fermi level are averaged over about 0.1 eV.", "Our list of phases has no other structure of this formula, so none was compared.", "r²SCAN puts the magnetic metals Cr, Fe and Co too low in energy beside many of their compounds, so one that has been made can seem unstable, most of all where that element is among its competing phases. In our tests, the formation energies of CoSb, Co₂P, Zr₂Co, HfCo₂, FeGe, FeSi and Cr₃Si lay about 0.1 to 0.2 eV per atom above measured ones, but those of Pt's alloys with Cr or Fe (CrPt₃, FePt, FePt₃ and Fe₃Pt) lay about as far below.", "r²SCAN can give a metal moments that are too large, or that the real one lacks, and can choose the wrong order."], "structure": {"cell": {"a": 5.714}, "sites": [["Co", "4a", 0, 0, 0], ["Ni", "4b", 0.5, 0.5, 0.5], ["Zn", "4c", 0.25, 0.25, 0.25], ["Al", "4d", 0.75, 0.75, 0.75]], "relaxed_in": "r²SCAN", "before_relaxation": {"source": "a calculated one from the Open Quantum Materials Database", "space_group": "F-43m", "cell": {"a": 5.726}, "sites": [["Co", "4a", 0, 0, 0], ["Ni", "4b", 0.5, 0.5, 0.5], ["Zn", "4c", 0.25, 0.25, 0.25], ["Al", "4d", 0.75, 0.75, 0.75]]}}, "values": {"formation_energy_eV_per_atom": -0.366, "energy_above_hull_meV_per_atom": 29, "cohesive_energy_eV_per_atom": 3.98, "band_gap_eV": 0.0, "states_at_fermi_level_per_eV_per_atom": 0.26, "unenhanced_sommerfeld_coefficient_mJ_per_K2_per_mol_of_atoms": 0.62, "density_g_per_cm3": 7.47, "volume_Å3_per_atom": 11.66, "magnetic_order": "antiferromagnetic", "kind_of_order_is_decided_in_this_method": true, "net_moment_μB_per_formula_unit": 0.0, "dimensions_of_bonding": 3, "is_polar": false, "nearest_neighbours_Å": {"Co–Al": 2.47, "Co–Zn": 2.47, "Ni–Zn": 2.47}, "neighbours": {"Co": "4 Zn at 2.47 Å, 4 Al at 2.47 Å and 6 Ni at 2.86 Å", "Ni": "4 Zn at 2.47 Å, 4 Al at 2.47 Å and 6 Co at 2.86 Å", "Zn": "4 Co at 2.47 Å, 4 Ni at 2.47 Å and 6 Al at 2.86 Å", "Al": "4 Co at 2.47 Å, 4 Ni at 2.47 Å and 6 Zn at 2.86 Å"}, "lowest_mixture_of_other_formulas": [{"formula": "CoAl", "space_group": "Pm-3m", "share_of_atoms": 0.5, "formation_energy_eV_per_atom": -0.537, "structure_is_from": "the Materials Project"}, {"formula": "NiZn", "space_group": "P4/mmm", "share_of_atoms": 0.5, "formation_energy_eV_per_atom": -0.254, "structure_is_from": "the Materials Project"}], "energy_above_that_mixture_meV_per_atom": 29}, "notes_on_the_results": {"notes": ["The formation energy is relative to ferromagnetic fcc Co (lower in r²SCAN than its usual form), ferromagnetic fcc Ni, hcp Zn and fcc Al.", "Its electrons could fill whole bands, but these overlap the next by at least 1.74 eV."]}, "run_times": {"relaxation_and_ground_state": ["The learned potential PET-OMat, first guess at the structure, which DFT may not use (4 atoms): 9 s on 4 vCPUs (AMD EPYC).", "r²SCAN single point, 7 runs: from 3 s (4 atoms, 1,024 k-points, light settings) to 31 s (8 atoms, 864 k-points, spin-polarised) on 4 vCPUs (Intel Xeon), summing to 1.7 min.", "r²SCAN relaxation (4 atoms, 9×9×9 k-mesh, spin-polarised, 3 steps): 10 s on 4 vCPUs (Intel Xeon).", "r²SCAN relaxation (4 atoms, 17×17×17 k-mesh, spin-polarised, 4 steps): 14 s on 16 vCPUs (Intel Xeon).", "r²SCAN single point with band energies (8 atoms, 864 k-points, bands at 205 k-points, spin-polarised): 28 s on 16 vCPUs (Intel Xeon).", "Together these used 19 vCPU-minutes."]}}